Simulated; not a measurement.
{"material": "amorphous SiO₂/largely crystalline HfO₂ with an oxide layer of 50% Al and 50% Hg", "family": "dipole layers between amorphous silica and largely crystalline hafnia", "design": {"dopant": "Hg", "codopant": "Al", "share": 50}, "added_cations_1e14_per_cm2": {"Al": 3.63, "Hg": 3.63}, "method": "Learned potentials made this structure. NEP89 quenched the two films, and PET-MAD relaxed them, and then, with every mass set to 25 u, melted the middle of the stack at 5000 K, held it at 3200 K for 4.5 ps, cooled it to 1400 K in 9 ps and then to 100 K, and relaxed it. r²SCAN at 500 eV (PAW, Γ point, dipole correction) then relaxed it for up to 12 steps, towards 0.12 eV/Å. Atoms tagged 0 stayed where the potentials put them, and those tagged 2 moved as one body. The undoped stacks' and crystalline oxides' values were calculated beforehand in the DFT code, with the same PAW files. A threshold shift is the vacuum step of a blank, which is the same stack with a layer of HfO₂, less this stack's.", "check_against_measurements": "This method missed its check: for six elements, differences between mean shifts were 0.32 V off, where 0.25 was allowed and predicting no change gives 0.44. That supports a large change's direction, and not its size. The other quantities are unchecked. Measured with Al alone, in other stacks: +40 mV for each 10¹⁴/cm² (Suarez-Segovia et al., IEEE Electron Device Letters), and +0.12 V for 0.56 nm of its oxide (Zheng et al., IEEE Transactions on Electron Devices, 2022). No measured shift was compared for Hg.", "limits": "There is no silicon channel, gate metal or fixed charge, and the layer was put at the interface by hand. The potentials have no explicit long-range electrostatics. PET-MAD's energies favour large dipoles more than r²SCAN's do, so it probably exaggerates differences between layers. The slab's free faces can set its gap. The melt's height is fixed by an assumed volume for each oxide, which the added thickness mostly repeats.", "note": "This is one small glass. Its step scatters from glass to glass by 0.6 to 1.2 V, depending on the layer, so only the mean of many is a prediction. A state's shares are as the DFT code divides it among the atoms, and another division would give other shares.", "zero_of_the_shifts": "The blank only adds HfO₂ to HfO₂, which should shift nothing, yet its vacuum step lies 0.26 ± 0.05 V from that of the stack with no layer, for an unknown cause. So the zero of these shifts is unsure by about that much, and those from the blank were mostly more negative than the measured ones.", "threshold_shift_of_all_cells_V": {"mean": -0.323, "standard_error": 0.075, "cells": 103, "mean_from_the_stack_with_no_layer": -0.052}, "r2SCAN": {"vacuum_step_hafnia_less_silica_eV": -1.032, "slab_gap_eV": 2.507, "highest_filled_state_shares": {"O": 0.95, "Si": 0.0, "Hf": 0.05, "Al": 0.0, "Hg": 0.0}, "lowest_empty_state_shares": {"O": 0.48, "Si": 0.05, "Hf": 0.0, "Al": 0.01, "Hg": 0.45}, "threshold_shift_V": -0.586, "largest_force_left_eV_per_angstrom": 0.087, "dopants": {"Al": {"effective_coordination_number": 4.29, "oxygen_bond_angstrom": 1.806, "share_of_its_oxygens_on_Si": 0.25, "share_of_its_oxygens_on_Hf": 0.69}, "Hg": {"effective_coordination_number": 2.09, "oxygen_bond_angstrom": 2.043, "share_of_its_oxygens_on_Si": 0.75, "share_of_its_oxygens_on_Hf": 0.12}}, "Si_O_Si_bridges": 42, "oxygens_on_one_Si": 12, "O_O_bonds": 0}, "structure_from_the_learned_potentials": {"cell_angstrom": [10.5, 10.5, 29.0], "elements": "O O O O O O Si Si O Si Si O Si Si O O O Si O O O O O Si O Si O O O O O O Si O O Si Si Si O Si O O O O Si O O O Si O O Si Si Si O Si O O O Si O Si O O O Si O O O Si O O O Hf O Hf O O Hf O O O O O Hf Hf O O O O O O Hf O Hf O O O O Hf O O O O O O Hf Hf Hf Hf O O Hf O O O Hf Hf O O O Hf O O O Hf Hf Hf O Hf O O O Hf Hf O O Hf O O O O O Hf Al O O Hg Hg Al Al O Hg O O O O O Al Hg O O", "tags": "010010110101110000001111100001100101110110010101000011100010001111111111211221122212122212112112111122211112121122222122212122222121121112112111111111111111111111", "positions_angstrom": [[6.141, 8.973, 7.476], [10.428, 3.98, 11.549], [9.391, 1.949, 9.236], [10.166, 5.298, 6.43], [0.866, 7.757, 10.094], [6.963, 2.756, 8.589], [8.367, 3.195, 9.328], [3.983, 1.434, 15.425], [1.742, 6.793, 5.658], [4.612, 8.827, 10.662], [8.683, 5.002, 7.036], [8.464, 0.611, 11.258], [8.944, 3.862, 12.151], [3.317, 7.606, 15.319], [5.403, 3.307, 6.631], [3.148, 7.397, 7.835], [1.824, 9.548, 8.159], [3.17, 6.574, 6.43], [3.683, 3.306, 8.609], [4.172, 9.455, 9.225], [3.634, 9.473, 11.811], [8.911, 2.851, 13.51], [9.063, 7.49, 11.307], [3.873, 3.206, 10.264], [4.556, 7.207, 10.469], [0.199, 6.823, 6.18], [8.494, 9.266, 6.752], [4.538, 7.1, 5.702], [6.724, 8.22, 5.181], [4.591, 1.862, 10.763], [1.994, 5.184, 12.705], [7.877, 6.436, 6.815], [0.592, 8.653, 8.746], [2.144, 6.539, 14.986], [10.077, 9.801, 9.23], [9.028, 0.417, 9.756], [0.098, 8.042, 11.516], [3.885, 9.829, 13.39], [7.638, 0.006, 8.99], [7.816, 6.577, 11.799], [2.98, 8.825, 14.265], [3.407, 5.007, 6.682], [8.854, 4.558, 8.61], [0.66, 7.358, 12.874], [5.357, 8.448, 6.119], [8.332, 5.27, 12.595], [4.016, 9.436, 6.461], [1.234, 2.808, 13.39], [8.147, 7.855, 5.97], [7.968, 3.675, 6.351], [6.979, 1.038, 6.643], [7.304, 10.127, 7.464], [1.456, 3.772, 12.125], [5.351, 5.829, 10.085], [5.422, 9.47, 13.732], [4.506, 4.257, 7.597], [0.11, 7.644, 7.582], [5.345, 5.358, 8.511], [6.957, 7.407, 12.893], [3.329, 9.028, 7.91], [9.567, 7.525, 5.202], [6.842, 2.643, 6.979], [8.005, 3.41, 10.903], [7.928, 9.816, 13.462], [2.39, 3.23, 10.944], [6.674, 8.997, 12.839], [6.886, 6.104, 10.551], [3.622, 0.871, 13.879], [6.131, 9.206, 11.253], [1.184, 6.108, 13.768], [0.275, 9.634, 11.71], [4.666, 4.55, 10.81], [10.37, 3.546, 23.817], [3.587, 9.251, 18.382], [5.453, 8.128, 18.722], [10.368, 10.236, 22.292], [5.118, 9.118, 22.004], [6.79, 5.27, 20.222], [4.967, 6.385, 19.597], [5.118, 6.396, 21.805], [5.119, 3.866, 21.995], [6.866, 3.547, 23.815], [1.032, 1.941, 17.663], [8.618, 9.121, 21.999], [5.122, 1.499, 19.699], [6.868, 4.985, 22.285], [10.371, 6.352, 23.757], [10.366, 1.103, 23.769], [5.446, 3.134, 18.284], [1.617, 9.116, 22.0], [10.346, 5.114, 20.069], [1.774, 4.728, 18.158], [1.617, 7.644, 23.389], [3.247, 2.421, 19.259], [3.616, 3.823, 17.719], [8.619, 3.871, 22.003], [10.315, 10.458, 20.171], [0.254, 7.503, 19.195], [9.701, 5.631, 17.524], [6.888, 9.529, 18.287], [5.126, 1.145, 21.808], [8.618, 6.398, 21.803], [3.365, 8.792, 23.819], [6.856, 0.017, 20.153], [3.147, 7.602, 19.547], [3.419, 0.022, 20.154], [6.337, 6.617, 16.395], [1.618, 2.397, 23.394], [8.779, 6.266, 19.262], [5.118, 7.645, 23.392], [8.49, 3.301, 18.528], [6.839, 2.551, 20.166], [10.37, 4.983, 22.286], [3.369, 6.349, 23.761], [1.623, 6.393, 21.803], [10.366, 8.793, 23.816], [3.368, 10.23, 22.291], [10.111, 9.265, 18.577], [6.867, 6.353, 23.76], [6.868, 8.794, 23.818], [8.619, 1.151, 21.808], [1.623, 1.232, 19.64], [1.62, 3.864, 21.999], [1.614, 10.076, 18.338], [3.369, 3.544, 23.816], [3.369, 4.982, 22.286], [8.617, 7.648, 23.387], [5.12, 2.399, 23.39], [3.371, 1.102, 23.76], [8.582, 1.561, 19.78], [1.614, 1.144, 21.811], [8.565, 0.258, 18.164], [5.165, 0.155, 18.155], [6.868, 10.236, 22.293], [10.47, 3.666, 18.138], [7.157, 5.68, 18.037], [3.454, 5.122, 20.172], [8.619, 2.398, 23.394], [0.008, 9.523, 16.578], [3.067, 0.447, 16.369], [6.873, 1.104, 23.768], [10.478, 2.464, 19.865], [9.856, 3.493, 16.099], [1.684, 6.161, 19.663], [9.32, 5.206, 15.826], [7.711, 5.689, 15.401], [7.094, 8.463, 16.547], [8.926, 9.417, 15.223], [6.488, 1.274, 11.027], [0.003, 2.814, 14.617], [1.278, 0.476, 16.622], [3.572, 2.948, 15.924], [7.147, 2.062, 14.457], [3.144, 8.19, 16.805], [10.45, 5.323, 14.457], [5.633, 1.336, 15.532], [4.774, 6.94, 15.188], [4.594, 5.603, 17.731], [6.885, 3.958, 18.927], [0.489, 0.106, 13.382], [0.431, 1.146, 15.134], [8.337, 8.205, 19.026]]}, "structure_after_r2SCAN": {"cell_angstrom": [10.5, 10.5, 29.0], "elements": "O O O O O O Si Si O Si Si O Si Si O O O Si O O O O O Si O Si O O O O O O Si O O Si Si Si O Si O O O O Si O O O Si O O Si Si Si O Si O O O Si O Si O O O Si O O O Si O O O Hf O Hf O O Hf O O O O O Hf Hf O O O O O O Hf O Hf O O O O Hf O O O O O O Hf Hf Hf Hf O O Hf O O O Hf Hf O O O Hf O O O Hf Hf Hf O Hf O O O Hf Hf O O Hf O O O O O Hf Al O O Hg Hg Al Al O Hg O O O O O Al Hg O O", "tags": "010010110101110000001111100001100101110110010101000011100010001111111111211221122212122212112112111122211112121122222122212122222121121112112111111111111111111111", "positions_angstrom": [[6.141, 8.973, 7.476], [10.366, 3.843, 11.482], [9.391, 1.949, 9.236], [10.166, 5.298, 6.43], [0.858, 7.678, 10.039], [6.963, 2.756, 8.589], [8.36, 3.193, 9.32], [3.824, 1.26, 15.289], [1.742, 6.793, 5.658], [4.545, 8.769, 10.647], [8.683, 5.002, 7.036], [8.484, 0.58, 11.262], [8.889, 3.809, 12.116], [3.167, 7.37, 15.187], [5.403, 3.307, 6.631], [3.148, 7.397, 7.835], [1.824, 9.548, 8.159], [3.17, 6.574, 6.43], [3.683, 3.306, 8.609], [4.172, 9.455, 9.225], [3.501, 9.338, 11.756], [8.787, 2.771, 13.435], [8.996, 7.474, 11.167], [3.849, 3.161, 10.256], [4.484, 7.16, 10.441], [0.199, 6.823, 6.18], [8.494, 9.266, 6.752], [4.538, 7.1, 5.702], [6.724, 8.22, 5.181], [4.616, 1.839, 10.743], [1.889, 4.996, 12.71], [7.877, 6.436, 6.815], [0.592, 8.653, 8.746], [1.913, 6.37, 14.962], [10.077, 9.801, 9.23], [9.028, 0.414, 9.752], [0.052, 7.912, 11.447], [3.72, 9.636, 13.341], [7.638, 0.006, 8.99], [7.799, 6.557, 11.756], [2.79, 8.612, 14.165], [3.407, 5.007, 6.682], [8.854, 4.558, 8.61], [0.487, 7.133, 12.797], [5.357, 8.448, 6.119], [8.369, 5.263, 12.523], [4.016, 9.436, 6.461], [1.115, 2.589, 13.301], [8.147, 7.855, 5.97], [7.968, 3.675, 6.351], [6.979, 1.038, 6.643], [7.304, 10.127, 7.464], [1.379, 3.598, 12.08], [5.296, 5.793, 10.089], [5.227, 9.222, 13.742], [4.506, 4.257, 7.597], [0.11, 7.644, 7.582], [5.345, 5.358, 8.511], [7.004, 7.382, 12.905], [3.329, 9.028, 7.91], [9.567, 7.525, 5.202], [6.842, 2.643, 6.979], [7.929, 3.399, 10.873], [7.684, 9.875, 13.507], [2.355, 3.112, 10.908], [6.536, 8.929, 12.863], [6.816, 6.081, 10.567], [3.47, 0.698, 13.747], [6.035, 9.165, 11.28], [1.007, 5.906, 13.726], [0.304, 9.483, 11.664], [4.599, 4.522, 10.811], [10.224, 3.141, 23.658], [3.471, 8.875, 18.341], [5.334, 7.788, 18.703], [10.222, 9.831, 22.133], [4.972, 8.713, 21.846], [6.674, 4.864, 20.089], [4.869, 5.985, 19.426], [4.972, 5.991, 21.646], [4.973, 3.462, 21.836], [6.72, 3.142, 23.656], [0.885, 1.626, 17.567], [8.472, 8.716, 21.84], [4.969, 1.137, 19.549], [6.722, 4.58, 22.126], [10.225, 5.947, 23.598], [10.22, 0.698, 23.61], [5.269, 2.81, 18.166], [1.471, 8.712, 21.841], [10.186, 4.743, 19.913], [1.585, 4.41, 18.014], [1.471, 7.239, 23.23], [3.091, 2.056, 19.149], [3.432, 3.522, 17.645], [8.473, 3.466, 21.844], [10.172, 10.063, 20.0], [0.123, 7.149, 19.043], [9.469, 5.307, 17.424], [6.743, 9.151, 18.117], [4.98, 0.74, 21.649], [8.472, 5.994, 21.644], [3.219, 8.387, 23.66], [6.733, -0.365, 19.99], [3.02, 7.205, 19.422], [3.271, -0.345, 20.023], [6.109, 6.236, 16.216], [1.472, 1.992, 23.235], [8.587, 5.927, 19.161], [4.972, 7.24, 23.233], [8.318, 2.921, 18.369], [6.688, 2.166, 20.017], [10.224, 4.578, 22.127], [3.223, 5.945, 23.602], [1.477, 5.989, 21.644], [10.22, 8.389, 23.657], [3.222, 9.826, 22.132], [9.987, 8.9, 18.394], [6.721, 5.948, 23.601], [6.722, 8.39, 23.659], [8.473, 0.746, 21.649], [1.462, 0.879, 19.504], [1.474, 3.459, 21.84], [1.501, 9.747, 18.178], [3.223, 3.139, 23.657], [3.223, 4.577, 22.127], [8.471, 7.244, 23.228], [4.974, 1.994, 23.231], [3.225, 0.697, 23.601], [8.42, 1.166, 19.624], [1.468, 0.739, 21.652], [8.422, -0.117, 17.981], [5.024, -0.208, 18.011], [6.722, 9.832, 22.134], [10.297, 3.336, 18.045], [6.91, 5.383, 17.938], [3.326, 4.723, 19.979], [8.473, 1.993, 23.235], [-0.085, 9.221, 16.404], [2.937, 0.238, 16.199], [6.727, 0.699, 23.609], [10.303, 2.092, 19.749], [9.711, 3.208, 16.003], [1.532, 5.809, 19.526], [9.12, 4.888, 15.732], [7.476, 5.223, 15.286], [6.902, 8.061, 16.394], [8.802, 9.301, 15.124], [6.5, 1.23, 11.047], [-0.125, 2.588, 14.52], [1.177, 0.195, 16.506], [3.378, 2.75, 15.808], [6.981, 2.015, 14.322], [3.11, 7.942, 16.682], [10.288, 5.082, 14.4], [5.48, 1.215, 15.376], [4.583, 6.639, 14.963], [4.408, 5.296, 17.532], [6.736, 3.577, 18.783], [0.427, -0.072, 13.337], [0.304, 0.94, 15.07], [8.212, 7.858, 18.864]]}, "run_times": ["melt and quench of 2 cells with the learned potential PET-MAD, 64 runs (162 atoms): 2,296 to 6,358 s each on 4 vCPUs (AMD EPYC, Intel Xeon).", "r²SCAN relaxation, 126 runs (162 atoms): 115 to 1,462 s each on 16 vCPUs (AMD EPYC, Intel Xeon).", "HSE06 single point, 4 runs (162 atoms): 617 to 666 s each on 16 vCPUs (AMD EPYC)."]}